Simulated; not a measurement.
{"formula": "Ge4TeSe3", "space_group": "R3m", "property": "thermal expansion", "method": {"name": "the quasi-harmonic approximation to first order (Grüneisen's relation), by finite displacements in r²SCAN+rVV10", "program": "The DFT code for the forces and stresses, with our own scripts for the phonons and their sums", "known_error": "In our test of r²SCAN on 31 insulators without moments, mostly simple and all bonded in three dimensions, the mean coefficient near 300 K was typically 9% from the measured one, and nine in ten were within 20%, while the seven whose axes were compared, all uniaxial, were typically 1 × 10⁻⁶/K off along an axis and 4 at worst, which a crystal that expands more may exceed."}, "notes": ["The phonons are frozen waves at 7 special wavevectors, in supercells of up to 32 atoms, with the crystal pulled and pushed by up to 0.8%.", "The modes and the stiffness are kept as at 0 K, so above 300 K a real crystal's coefficient usually rises further than these do.", "The full quasi-harmonic approximation, which lets the crystal soften as it swells, is no surer than the first order. Here the full approximation takes each frequency as a straight line in the strain. In our test on seven cubic crystals, a fifth to a third of its rise over the first-order value came from that simplification.", "The listed modes are at the volume of 0 K, and their Grüneisen parameters are for pressure from all sides. A single mode's is less sure than a group's, above all at a low frequency.", "Left out are defects, melting and other changes of phase, and any anharmonicity beyond the modes' shift with strain.", "A mean coefficient is over the directions, and at one temperature unless a range is named. The bulk moduli are Reuss's bound. Those at 0 and 300 K are the static lattice's at those temperatures' volumes, so they have only the softening that comes from swelling. The modes are grouped by frequency, and their Grüneisen parameters are weighted by heat capacity. Those, the thermal pressures and any compliances are at the volume of 0 K with zero-point motion, and the mean coefficient is the thermal pressure over three times the modulus there.", "Wavevectors q are in the reciprocal axes of the conventional cell.", "The values leave out spin–orbit coupling.", "The remaining notes are on the crystal's structure and ground state.", "The ground state's two gaps alone don't show whether spin–orbit coupling has inverted the bands.", "With spin–orbit coupling a gap in r²SCAN+rVV10 is usually too narrow, unless the bands are inverted, so it needn't be nearer the real one than the gap without."], "caution": "Some of these results are doubtful; see the notes after them.", "structure": {"cell": {"a": 7.955, "c": 10.702}, "sites": [["Ge", "3a", 0, 0, 0], ["Ge", "9b", 0.1599, 0.8401, 0.3338], ["Te", "3a", 0, 0, 0.5296], ["Se", "9b", 0.1672, 0.8328, 0.8763]], "relaxed_in": "r²SCAN+rVV10", "starting_structure": "an ordered model of a disordered alloy, made by putting other elements into a structure from the Materials Project or the Crystallography Open Database and relaxing it with the learned potential PET-OMat"}, "values": {"mean_linear_expansion_at_300_K_1e-6_per_K": 11.5, "expansion_by_axis_at_300_K_1e-6_per_K": {"a": 17.9, "b": 17.9, "c": -1.1}, "thermal_pressure_by_axis_at_300_K_MPa_per_K": {"a": 2.1, "b": 2.1, "c": 0.91}, "compliances_at_0_K_per_TPa": {"S11 + S12": 13.2, "S13": -10.8, "S33": 48.7}, "mean_linear_expansion_by_temperature_1e-6_per_K": {"100 K": null, "200 K": 11.4, "300 K": 11.5, "400 K": 11.6, "500 K": 11.6, "700 K": 11.6, "1000 K": 11.6, "1300 K": null}, "mean_linear_expansion_from_300_to_1000_K_1e-6_per_K": 11.6, "fully_quasi_harmonic_expansion_at_300_K_1e-6_per_K": 12.2, "mean_gruneisen_parameter_at_300_K": 0.66, "mean_frequency_by_third_of_the_modes_cm-1": {"lowest": 64, "middle": 114, "highest": 171}, "gruneisen_parameter_by_third_of_the_modes": {"lowest": 1.6, "middle": 0.6, "highest": -0.2}, "part_of_mean_expansion_by_third_of_the_modes_1e-6_per_K": {"lowest": 9.2, "middle": 3.5, "highest": -1.2}, "thermal_pressure_at_300_K_MPa_per_K": 1.1, "zero_point_swelling_percent_of_volume": 0.16, "volume_at_300_K_Å3_per_atom": 24.7, "density_at_300_K_g_per_cm3": 5.51, "static_bulk_modulus_GPa": 31, "bulk_modulus_at_0_K_GPa": 31, "bulk_modulus_at_300_K_GPa": 30, "heat_capacity_at_constant_pressure_at_300_K_J_per_K_mol_atoms": 24.4, "specific_heat_at_300_K_J_per_g_K": 0.298, "calculated_wavevectors": [{"at": "q = (1/4, 0, 1/4)", "percent_of_zone": 12.5, "modes_as_cm-1_and_gruneisen_parameter": [[22, 0.9], [23, 2.4], [57, 1.8], [58, 0.8], [59, 1.9], [65, 1.2], [69, 1.5], [72, 0.4], [79, 1.1], [90, 0.5], [91, 0.1], [92, 0.3], [101, -1.1], [115, 0.3], [121, 1.1], [127, -1.4], [135, 0.1], [145, -1.2], [149, -0.9], [154, -0.2], [166, -0.9], [169, -0.6], [171, -0.83], [193, -0.3]]}, {"at": "q = (1/4, 1/4, 0)", "percent_of_zone": 12.5, "modes_as_cm-1_and_gruneisen_parameter": [[35, 1.4], [51, 3.2], [53, 1.3], [59, 1.1], [67, 1.1], [69, 1.1], [74, 1.2], [78, 0.9], [82, 0.5], [86, 1.3], [90, 0.5], [93, 0.2], [113, -0.5], [122, 0.3], [132, 1.1], [136, -0.6], [146, 0.2], [148, -1.3], [153, -0.6], [160, 0.0], [171, -0.57], [179, -0.31], [183, -0.29], [194, 0.07]]}, {"at": "q = (1/4, 1/4, 3/4)", "percent_of_zone": 25.0, "modes_as_cm-1_and_gruneisen_parameter": [[41, 2.7], [54, 1.5], [55, 1.6], [63, 1.5], [69, 1.1], [73, 1.0], [78, 1.4], [82, 1.5], [89, 0.6], [92, 0.7], [96, 0.6], [110, 1.8], [121, -0.3], [130, 0.4], [134, 1.2], [141, 0.2], [145, -0.3], [151, -0.7], [156, -0.4], [162, -0.6], [174, 0.01], [186, 0.13], [188, -0.21], [196, -0.1]]}, {"at": "q = (0, 1/4, 1/2)", "percent_of_zone": 12.5, "modes_as_cm-1_and_gruneisen_parameter": [[28, 2.7], [46, 1.6], [59, 2.4], [62, 2.0], [64, 0.5], [67, 1.2], [69, 1.5], [78, 1.0], [81, 1.0], [90, 0.1], [93, 0.4], [96, 0.7], [118, -0.4], [123, 0.0], [131, 1.1], [136, -0.2], [142, 0.6], [146, -0.8], [155, -0.8], [160, -0.8], [170, -0.71], [174, 0.03], [183, -0.29], [201, -0.14]]}, {"at": "q = (1/4, 1/2, 1/2)", "percent_of_zone": 12.5, "modes_as_cm-1_and_gruneisen_parameter": [[53, 3.4], [62, 1.3], [64, 1.2], [68, 1.4], [71, 1.3], [73, 2.0], [81, 1.2], [85, 1.0], [89, 1.7], [98, 1.0], [100, 0.6], [113, 1.8], [130, 0.1], [137, 0.7], [143, 0.7], [148, 0.8], [152, 0.1], [157, -0.2], [158, -0.5], [164, -0.4], [182, 0.21], [195, 0.2], [196, -0.16], [199, 0.26]]}, {"at": "q = (1/4, 0, 1)", "percent_of_zone": 12.5, "modes_as_cm-1_and_gruneisen_parameter": [[48, 2.5], [55, 2.4], [68, 0.5], [68, 2.1], [73, 2.9], [77, 0.8], [80, 1.0], [82, 1.9], [92, 1.3], [99, 0.6], [99, 0.6], [114, 1.7], [132, 0.4], [136, 0.6], [144, 1.1], [146, 0.6], [149, -0.1], [154, -0.1], [159, -0.6], [164, -0.3], [188, 0.18], [190, -0.19], [197, 0.16], [205, 0.04]]}, {"at": "q = (0, 1/4, 5/4)", "percent_of_zone": 12.5, "modes_as_cm-1_and_gruneisen_parameter": [[54, 2.7], [60, 2.5], [73, 0.7], [76, 2.7], [77, 1.1], [79, 2.0], [81, 1.4], [94, 1.2], [94, 2.0], [103, 0.8], [113, 1.6], [115, 1.9], [137, 0.6], [140, 0.8], [147, 1.0], [147, 0.4], [155, 0.1], [157, -0.2], [163, -0.2], [168, -0.3], [193, -0.05], [194, 0.41], [199, 0.07], [206, 0.07]]}]}, "measured": ["Measured on Ge4TeSe3 (alloy, P63mc): bulk modulus 20 GPa (synchrotron powder XRD in a diamond anvil cell)."], "ground_state": {"method": "r²SCAN+rVV10", "program": "dft", "energy_above_hull_meV_per_atom": 65, "magnetic_order": "none"}, "notes_on_the_results": {"notes": ["As a check, a set that samples the zone more coarsely (4 special wavevectors, in supercells of up to 32 atoms) gives a mean coefficient of 11.8 × 10⁻⁶/K and a mean Grüneisen parameter of 0.68. Along an axis the two sets' coefficients differ by up to 0.6 × 10⁻⁶/K. Both sets were chosen by the learned potentials PET-OMAD and PET-MAD, which give 16.5 and 7.7 × 10⁻⁶/K for the mean coefficient, on structures that the potentials relaxed and DFT didn't.", "By 1300 K its length along an axis has changed by over 1.7%, beyond which this first-order theory isn't trusted. At face value, and if the crystal stays solid, its mean coefficient is 11.6 × 10⁻⁶/K at 1300 K, which isn't counted as a result.", "At 100 K these wavevectors give a mean coefficient of 10.8 × 10⁻⁶/K, which may be far off and isn't counted as a result, since they stand poorly for the lowest modes.", "In the coarser set of wavevectors, the Grüneisen parameters of the groups of modes differ by up to 0.06, and their mean frequencies by up to 1%.", "Modes with a negative Grüneisen parameter cancel 16% of what the rest adds to the mean coefficient. In the coarser set that share is 14%.", "In DFT the crystal has no imaginary mode at the wavevectors that were calculated for these numbers, near the volume that zero-point motion gives it. The electrons are smeared by 0.25 eV, which can hide an instability that comes from states near the Fermi level. The crystal is stable throughout the zone in the learned potentials PET-OMAD, PET-MAD and PET-OMat, on structures that the potentials relaxed and DFT didn't.", "A separate calculation of its harmonic spectrum, by frozen waves, found no imaginary mode at its own wavevectors.", "The remaining notes are on the crystal's structure and ground state.", "In r²SCAN+rVV10, a gap as narrow as this crystal's is often half the real one, or less."]}, "run_times": {"this_property": ["The learned potential PET-OMAD, relaxation, and quasi-harmonic phonons in supercells (8-atom unit cell): 1.9 min on 4 vCPUs (AMD EPYC).", "The learned potential PET-MAD, relaxation, and quasi-harmonic phonons in supercells (8-atom unit cell): 1.9 min on 4 vCPUs (AMD EPYC).", "The learned potential PET-OMat, relaxation, and quasi-harmonic phonons in supercells (8-atom unit cell): 79 s on 4 vCPUs (AMD EPYC).", "r²SCAN+rVV10 single point, 20 runs (8 atoms, 500 k-points): 22 to 38 s each on 4 vCPUs (AMD EPYC), summing to 11 min.", "r²SCAN+rVV10 single point, 416 runs (32 atoms): from 25 s (36 k-points) to 81 s (48 k-points) on 16 vCPUs (AMD EPYC), summing to 5.2 h.", "Together these used 83 vCPU-hours."]}}